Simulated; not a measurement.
{"series": "Hyperfine couplings: added H atoms in amorphous In–Ga–Zn oxide (In:Ga:Zn = 5:1:3)", "what_changes": "the site", "about": "These values are gathered from the members' own records, and the series may have further members that aren't given here. A pair of members is compared in the methods that have both. The methods disagree on it if two put it in opposite orders, each by more than any stated margin, and it's otherwise too close to tell if one is within that margin. Signs are counted likewise. A percentage is null where the mean size is within the margin. Agreement between methods doesn't show that they're right.", "quantities": [{"quantity": "the standard deviation of the whole ESR pattern at charge 0 (with a neutral H atom or a hole on O), in mT", "methods_and_checks": ["Plane-wave PAW DFT in VASP 6.6.1, with the potentials In_d, Ga_d_GW, Zn, O and H, at 450 eV, in a periodic amorphous cell of about 72 metal atoms, made self-consistent at the one k-point (¼, ¼, ¼). Each run begins with a rough one in PBEsol, which in a charged cell gives a BRMIX warning, as it starts from neutral atoms. Every run is a single point at a structure that r²SCAN relaxed in our DFT code, in a cell that a learned potential had quenched. A defect's structure is a minimum from a search about one site. It needn't be the lowest there, nor its charge the stable one. The cell has one defect for about 100 O, and a uniform background cancels any charge. Its O are matched to the perfect film's by the least movement, which also names any vacant site, and a distance from the defect is from the nearest of that site and its H. r²SCAN and LAK are meta-GGAs, and HSE06 is a screened hybrid. A hyperfine coupling, as ESR or ENDOR sees it, is between the cell's one unpaired electron and a nucleus, with the atoms at rest, scalar relativity and no spin–orbit coupling. It has an isotropic (Fermi contact) part and a dipolar one, and its principal values include both. The core's polarisation is included for O, and left out for the metals. The nuclear g-factors are 5.586 for ¹H, −0.758 for ¹⁷O, 1.231 for ¹¹⁵In, 1.344 for ⁶⁹Ga and 0.350 for ⁶⁷Zn, from PySCF's table. An atom's spin is that within its own sphere, so the atoms' spins add up to less than one, and H's small sphere holds only about 37% of a neutral H atom's. The spread is the share of the atoms over which the spin lies, by the participation ratio of their spins' sizes. The pattern's standard deviation is that in field of all the ESR lines together, resolved splittings included, from the couplings of all the cell's In, Ga and H, taken as those isotopes, over all directions, at a g of 2 and in a much greater field. It isn't one line's width, and where one nucleus gives most of it, ESR may see separate lines. In, Ga and Zn count as bonded to O within 2.65, 2.35 and 2.5 Å, and to H within 2.45, 2.2 and 2.25, and H to O within 1.3. Such a form is almost never the stable one, and many sites have none. Of about 2,100, 99% lay over the mean of the two neighbouring charges in HSE06, and a neutral H atom by 1.7 to 3.2 eV. In eight small radicals in r²SCAN, each element's largest principal values were on average within 3% of those of PySCF with all electrons. In another, whose spin lies in a p orbital of O, r²SCAN's isotropic part there was 50% too large, and HSE06's 4%. At a Zn with spin in its d shell, the core's term that is left out can exceed the isotropic coupling. In six defects' cells in r²SCAN, four k-points moved the largest isotropic coupling by at most 3%, though in three the gap closed, so a larger cell, which wasn't tried, might not hold the electron so. LAK's and HSE06's values are at r²SCAN's structure, and would differ at their own. No second code has repeated a film. Against the largest principal values at ten nuclei, of interstitial Zn in ZnSe, H in CaF₂, muonium in MgO and the radicals ZnH, GaO and InO, HSE06's median miss was 5%, with eight within 30%, which passes our bars of 15% and three quarters. r²SCAN's was 5%, and LAK's 6%. But the only Ga and In among them, in GaO and InO, were 46 and 68% too small in HSE06, 30 and 44% in r²SCAN, and 10 and 12% in LAK. We found no measured coupling of a vacancy, or in a film."], "members": [{"member": "cell 1, site 108", "note": "Its form relaxes to another structure in HSE06, and ionises.", "r²SCAN": 20.4, "LAK": 20.4, "HSE06": 21.9}, {"member": "cell 2, site 113", "note": "Its form relaxes to another structure in HSE06, and ionises.", "r²SCAN": 20.8, "LAK": 19.8, "HSE06": 22.9}, {"member": "cell 3, site 105", "note": "Its form relaxes to another structure in HSE06, and ionises.", "r²SCAN": 17.0, "LAK": 16.1, "HSE06": 21.3}], "agreement": {"margin": 1.0, "all methods": {"on_each_member's_sign": {"agree": 3, "disagree": 0}, "on_each_pair's_order": {"agree": 1, "disagree": 0, "too_close_to_tell": 2}}, "LAK against r²SCAN": {"on_each_member's_sign": {"agree": 3, "disagree": 0}, "on_each_pair's_order": {"agree": 2, "disagree": 0, "too_close_to_tell": 1}, "mean_difference": -0.633, "mean_absolute_difference_as_percent_of_the_mean_size": 3.3, "mean_absolute_difference_in_changes_between_members_as_percent_of_their_mean_size": 26.3}, "HSE06 against r²SCAN": {"on_each_member's_sign": {"agree": 3, "disagree": 0}, "on_each_pair's_order": {"agree": 1, "disagree": 0, "too_close_to_tell": 2}, "mean_difference": 2.63, "mean_absolute_difference_as_percent_of_the_mean_size": 13.6, "mean_absolute_difference_in_changes_between_members_as_percent_of_their_mean_size": 73.7}}}, {"quantity": "¹H's isotropic coupling at an H that isn't a hydroxyl's at charge 0 (with a neutral H atom or a hole on O), in MHz", "methods_and_checks": ["Plane-wave PAW DFT in VASP 6.6.1, with the potentials In_d, Ga_d_GW, Zn, O and H, at 450 eV, in a periodic amorphous cell of about 72 metal atoms, made self-consistent at the one k-point (¼, ¼, ¼). Each run begins with a rough one in PBEsol, which in a charged cell gives a BRMIX warning, as it starts from neutral atoms. Every run is a single point at a structure that r²SCAN relaxed in our DFT code, in a cell that a learned potential had quenched. A defect's structure is a minimum from a search about one site. It needn't be the lowest there, nor its charge the stable one. The cell has one defect for about 100 O, and a uniform background cancels any charge. Its O are matched to the perfect film's by the least movement, which also names any vacant site, and a distance from the defect is from the nearest of that site and its H. r²SCAN and LAK are meta-GGAs, and HSE06 is a screened hybrid. A hyperfine coupling, as ESR or ENDOR sees it, is between the cell's one unpaired electron and a nucleus, with the atoms at rest, scalar relativity and no spin–orbit coupling. It has an isotropic (Fermi contact) part and a dipolar one, and its principal values include both. The core's polarisation is included for O, and left out for the metals. The nuclear g-factors are 5.586 for ¹H, −0.758 for ¹⁷O, 1.231 for ¹¹⁵In, 1.344 for ⁶⁹Ga and 0.350 for ⁶⁷Zn, from PySCF's table. An atom's spin is that within its own sphere, so the atoms' spins add up to less than one, and H's small sphere holds only about 37% of a neutral H atom's. The spread is the share of the atoms over which the spin lies, by the participation ratio of their spins' sizes. The pattern's standard deviation is that in field of all the ESR lines together, resolved splittings included, from the couplings of all the cell's In, Ga and H, taken as those isotopes, over all directions, at a g of 2 and in a much greater field. It isn't one line's width, and where one nucleus gives most of it, ESR may see separate lines. In, Ga and Zn count as bonded to O within 2.65, 2.35 and 2.5 Å, and to H within 2.45, 2.2 and 2.25, and H to O within 1.3. Such a form is almost never the stable one, and many sites have none. Of about 2,100, 99% lay over the mean of the two neighbouring charges in HSE06, and a neutral H atom by 1.7 to 3.2 eV. In eight small radicals in r²SCAN, each element's largest principal values were on average within 3% of those of PySCF with all electrons. In another, whose spin lies in a p orbital of O, r²SCAN's isotropic part there was 50% too large, and HSE06's 4%. At a Zn with spin in its d shell, the core's term that is left out can exceed the isotropic coupling. In six defects' cells in r²SCAN, four k-points moved the largest isotropic coupling by at most 3%, though in three the gap closed, so a larger cell, which wasn't tried, might not hold the electron so. LAK's and HSE06's values are at r²SCAN's structure, and would differ at their own. No second code has repeated a film. Against the largest principal values at ten nuclei, of interstitial Zn in ZnSe, H in CaF₂, muonium in MgO and the radicals ZnH, GaO and InO, HSE06's median miss was 5%, with eight within 30%, which passes our bars of 15% and three quarters. r²SCAN's was 5%, and LAK's 6%. But the only Ga and In among them, in GaO and InO, were 46 and 68% too small in HSE06, 30 and 44% in r²SCAN, and 10 and 12% in LAK. We found no measured coupling of a vacancy, or in a film."], "members": [{"member": "cell 1, site 108, H 168 (Zn)", "note": "Its form relaxes to another structure in HSE06, and ionises.", "r²SCAN": 999.0, "LAK": 991.0, "HSE06": 1081.0}, {"member": "cell 2, site 113, H 168 (InZn)", "note": "Its form relaxes to another structure in HSE06, and ionises.", "r²SCAN": 862.0, "LAK": 850.0, "HSE06": 943.0}, {"member": "cell 3, site 105, H 168 (InZn)", "note": "Its form relaxes to another structure in HSE06, and ionises.", "r²SCAN": 719.0, "LAK": 709.0, "HSE06": 820.0}], "agreement": {"margin": 10.0, "all methods": {"on_each_member's_sign": {"agree": 3, "disagree": 0}, "on_each_pair's_order": {"agree": 3, "disagree": 0}}, "LAK against r²SCAN": {"on_each_member's_sign": {"agree": 3, "disagree": 0}, "on_each_pair's_order": {"agree": 3, "disagree": 0}, "mean_difference": -10.0, "mean_absolute_difference_as_percent_of_the_mean_size": 1.2, "mean_absolute_difference_in_changes_between_members_as_percent_of_their_mean_size": 1.4}, "HSE06 against r²SCAN": {"on_each_member's_sign": {"agree": 3, "disagree": 0}, "on_each_pair's_order": {"agree": 3, "disagree": 0}, "mean_difference": 88.0, "mean_absolute_difference_as_percent_of_the_mean_size": 10.2, "mean_absolute_difference_in_changes_between_members_as_percent_of_their_mean_size": 7.1}}}, {"quantity": "⁶⁷Zn's isotropic coupling at the metal with the most spin at charge 0 (with a neutral H atom or a hole on O), in MHz", "methods_and_checks": ["Plane-wave PAW DFT in VASP 6.6.1, with the potentials In_d, Ga_d_GW, Zn, O and H, at 450 eV, in a periodic amorphous cell of about 72 metal atoms, made self-consistent at the one k-point (¼, ¼, ¼). Each run begins with a rough one in PBEsol, which in a charged cell gives a BRMIX warning, as it starts from neutral atoms. Every run is a single point at a structure that r²SCAN relaxed in our DFT code, in a cell that a learned potential had quenched. A defect's structure is a minimum from a search about one site. It needn't be the lowest there, nor its charge the stable one. The cell has one defect for about 100 O, and a uniform background cancels any charge. Its O are matched to the perfect film's by the least movement, which also names any vacant site, and a distance from the defect is from the nearest of that site and its H. r²SCAN and LAK are meta-GGAs, and HSE06 is a screened hybrid. A hyperfine coupling, as ESR or ENDOR sees it, is between the cell's one unpaired electron and a nucleus, with the atoms at rest, scalar relativity and no spin–orbit coupling. It has an isotropic (Fermi contact) part and a dipolar one, and its principal values include both. The core's polarisation is included for O, and left out for the metals. The nuclear g-factors are 5.586 for ¹H, −0.758 for ¹⁷O, 1.231 for ¹¹⁵In, 1.344 for ⁶⁹Ga and 0.350 for ⁶⁷Zn, from PySCF's table. An atom's spin is that within its own sphere, so the atoms' spins add up to less than one, and H's small sphere holds only about 37% of a neutral H atom's. The spread is the share of the atoms over which the spin lies, by the participation ratio of their spins' sizes. The pattern's standard deviation is that in field of all the ESR lines together, resolved splittings included, from the couplings of all the cell's In, Ga and H, taken as those isotopes, over all directions, at a g of 2 and in a much greater field. It isn't one line's width, and where one nucleus gives most of it, ESR may see separate lines. In, Ga and Zn count as bonded to O within 2.65, 2.35 and 2.5 Å, and to H within 2.45, 2.2 and 2.25, and H to O within 1.3. Such a form is almost never the stable one, and many sites have none. Of about 2,100, 99% lay over the mean of the two neighbouring charges in HSE06, and a neutral H atom by 1.7 to 3.2 eV. In eight small radicals in r²SCAN, each element's largest principal values were on average within 3% of those of PySCF with all electrons. In another, whose spin lies in a p orbital of O, r²SCAN's isotropic part there was 50% too large, and HSE06's 4%. At a Zn with spin in its d shell, the core's term that is left out can exceed the isotropic coupling. In six defects' cells in r²SCAN, four k-points moved the largest isotropic coupling by at most 3%, though in three the gap closed, so a larger cell, which wasn't tried, might not hold the electron so. LAK's and HSE06's values are at r²SCAN's structure, and would differ at their own. No second code has repeated a film. Against the largest principal values at ten nuclei, of interstitial Zn in ZnSe, H in CaF₂, muonium in MgO and the radicals ZnH, GaO and InO, HSE06's median miss was 5%, with eight within 30%, which passes our bars of 15% and three quarters. r²SCAN's was 5%, and LAK's 6%. But the only Ga and In among them, in GaO and InO, were 46 and 68% too small in HSE06, 30 and 44% in r²SCAN, and 10 and 12% in LAK. We found no measured coupling of a vacancy, or in a film."], "members": [{"member": "cell 1, site 108, Zn 62 (5 O and 1 H)", "note": "Its form relaxes to another structure in HSE06, and ionises.", "r²SCAN": -10.0, "LAK": -13.0, "HSE06": 1.0}, {"member": "cell 2, site 113, Zn 70 (4 O and 1 H)", "note": "Its form relaxes to another structure in HSE06, and ionises.", "r²SCAN": -49.0, "LAK": -50.0, "HSE06": -45.0}, {"member": "cell 3, site 105, Zn 66 (4 O and 1 H)", "note": "Its form relaxes to another structure in HSE06, and ionises.", "r²SCAN": -52.0, "LAK": -53.0, "HSE06": -54.0}], "agreement": {"margin": 10.0, "all methods": {"on_each_member's_sign": {"agree": 2, "disagree": 0, "too_close_to_tell": 1}, "on_each_pair's_order": {"agree": 2, "disagree": 0, "too_close_to_tell": 1}}, "LAK against r²SCAN": {"on_each_member's_sign": {"agree": 2, "disagree": 0, "too_close_to_tell": 1}, "on_each_pair's_order": {"agree": 2, "disagree": 0, "too_close_to_tell": 1}, "mean_difference": -1.67, "mean_absolute_difference_as_percent_of_the_mean_size": 4.5, "mean_absolute_difference_in_changes_between_members_as_percent_of_their_mean_size": 4.8}, "HSE06 against r²SCAN": {"on_each_member's_sign": {"agree": 2, "disagree": 0, "too_close_to_tell": 1}, "on_each_pair's_order": {"agree": 2, "disagree": 0, "too_close_to_tell": 1}, "mean_difference": 4.33, "mean_absolute_difference_as_percent_of_the_mean_size": 15.3, "mean_absolute_difference_in_changes_between_members_as_percent_of_their_mean_size": 31.0}}}]}